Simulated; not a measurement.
{"formula": "NbAu4", "space_group": "I4/mmm", "property": "optical response and colour of a metal", "method": {"name": "r²SCAN", "program": "dft", "known_error": "In our tests on 21 metals, its reflectance near 633 nm missed the measured one by 4 percentage points in the median, but by 19 to 28 in copper, TiN and AuAl₂, and in an earlier test by 38 in VN."}, "notes": ["The spectrum is that of independent particles, without local fields or spin–orbit coupling. The free electrons' damping isn't calculated, but taken as 0.1 eV. The transitions between bands are smeared by 0.1 eV, and their lifetimes, which would smooth peaks and dips, are left out.", "A reflectance is a flat surface's at normal incidence, and the colour is that of its mirror reflection in daylight. They and ε are means over polarisations. The film is free-standing and has that mean ε, and the sunlight is AM1.5G. The sphere is far smaller than the wavelength, and a value for a range is a mean over photon energy. The dip is the lowest clear local minimum from 390 to 750 nm, and its place is only rough.", "r²SCAN puts the filled d bands of Au too high, so any transitions from them begin too low, in a true metal by some tenths of an eV.", "The lowest plasmon is taken as the first energy at which ε₁ rises through zero with an ε₂ under 2, or under 5 if that zero is sharp. The strongest peak of energy loss can lie far higher. Over 8 eV ε₁ often grazes zero, so the plasmon can be many eV wide, and another zero could have counted. Its energy hasn't been tested against measurement."], "caution": "The crystal's structure or ground state is in some doubt; see the notes after the results.", "values": {"unscreened_plasma_energy_of_free_electrons_eV": 6.19, "least_unscreened_plasma_energy_over_polarisations_eV": 5.05, "polarisation_of_plasmon_and_onset": "across c", "lowest_plasmon_eV": 11.15, "interband_onset_eV": null, "reflectance_percent": {"450 nm": 49, "550 nm": 57, "633 nm": 65, "650 nm": 67}, "permittivity_at_633_nm": {"ε1": -9.8, "ε2": 15}, "dip_in_reflectance": {"wavelength_nm": 480, "reflectance_percent": 46}, "interband_ε2": {"0.5 eV": 45, "0.75 eV": 36, "1 eV": 47, "1.25 eV": 38, "1.5 eV": 28, "2 eV": 14, "3 eV": 15, "5 eV": 5.3}, "plasmonic_quality_−ε1/ε2_at_633_nm": 0.65, "colour_CIELAB": {"L*": 80, "a*": 5, "b*": 9, "C*": 10}, "sunlight_absorbed_by_an_opaque_piece_percent": 33, "daylight_through_a_10_nm_film_percent": 31, "width_of_hyperbolic_range_eV": 0.0, "absorption_of_a_small_sphere_in_water_um2_per_um3": {"400 to 700 nm": 18, "700 to 1350 nm": 3.6}, "mean_interband_ε2_from_800_to_2500_nm": 38}, "structure": {"cell": {"a": 2.922, "c": 20.506}, "sites": [["Nb", "2a", 0, 0, 0], ["Au", "4e", 0, 0, 0.1995], ["Au", "4e", 0, 0, 0.4029]], "relaxed_in": "r²SCAN", "starting_structure": "a calculated one from the Alexandria database"}, "ground_state": {"method": "r²SCAN", "program": "dft", "energy_above_hull_meV_per_atom": 3, "magnetic_order": "none"}, "notes_on_the_results": {"notes": ["The free electrons' plasma energy is 6.19 eV (6.7 across c and 5.0 along c). The plasmon is given for light polarised across c, where the crystal conducts best. That polarisation's ε₁ first rises through zero at 5.19 eV, but with an ε₂ of 5.4 that is too damped to count as a plasmon. The lowest zero that is sharp, or has little loss, is the plasmon at 11.15 eV.", "Up to 8 eV, the mean ε₂ of the transitions between bands has local peaks of 48 at 1.0 eV, 15 at 2.9 eV and 7.3 at 6.0 eV. For light polarised across c, the ε₂ of the transitions between bands is already over 1 at 0.3 eV, the lowest energy that is looked at, so no onset is given. A clear window, in which it stays under 1 just above the plasmon, is looked for only where the plasmon lies under 5 eV.", "At 633 nm, depending on the polarisation, it reflects 63% across c and 71% along c, a contrast of 8 points.", "Between 0.5 and 5 eV, a small sphere of it in water absorbs with its most prominent peak at 4.84 eV, where its cross-section for each volume is 85 μm² per μm³ and ε is −1.5 + 5.4i. The sphere's plasmon needs ε₁ near −3.5 and a small ε₂.", "From 2.52 eV to 2.92 eV, ε₁ is negative for one polarisation and positive for another, and that is the widest of several such stretches. But to count as hyperbolic it has to be larger in size than ε₂ in both, and no such range is 0.05 eV wide. Within that stretch it comes nearest at 2.57 eV, where ε is −1.6 + 14i across c and 1.3 + 9.7i along c.", "The remaining notes are on the crystal's structure and ground state.", "Learned potentials relaxed some other structures of this formula and put them higher, and DFT didn't calculate them, so one may still be lower."]}, "run_times": {"this_property": ["r²SCAN single point with independent-particle optics (5 atoms, 675 k-points, 32 empty bands): 3.6 min on 4 vCPUs (AMD EPYC)."]}}